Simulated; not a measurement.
{"formula": "NdHO", "space_group": "P4/nmm", "property": "elastic stiffness", "method": {"name": "r²SCAN, from the stresses under strains of about 1% with the atoms relaxed, at 0 K", "program": "our DFT code", "known_error": "In our tests of r²SCAN on semiconductors and insulators without moments, the bulk modulus was typically 6% from the measured one (167 crystals), and the shear modulus 4%, mostly too high (57)."}, "notes": ["The constants are the independent ones, in Voigt's notation, with x along a and y in the plane of a and b.", "The first three moduli are a polycrystal's, as Hill's means of Reuss's and Voigt's bounds, and they give the sound speeds and the Debye temperature. The hydrostatic bulk modulus is a single crystal's, in the limit of zero pressure. The minimum conductivity is Cahill's estimate of what vibrations alone would carry in the same solid fully disordered, at high temperature, and isn't the crystal's.", "An elastically stable crystal can still have unstable vibrations.", "With 4f held in the core, any softening from those electrons' order or their response to a strain is left out. In our tests on 19 such crystals of trivalent lanthanides, eight of them elements, the bulk modulus was typically 4% from the measured one.", "The remaining notes are on the crystal's structure and ground state.", "A real form can lie above another if it is made at high pressure or temperature. DFT can also misrank two forms, as r²SCAN puts rutile above anatase, and hcp Co above bcc.", "Nd is calculated as trivalent, with its 4f electrons held in the core, so their moment and levels are left out. Its PAW file is pslibrary's, regenerated with an added f projector that was set by agreement with VASP.", "The gap in r²SCAN is usually too narrow, but the 4f levels that are left out, above all Pr's and Tb's, can really lie inside a wide gap, and make the real one narrower still."], "caution": "The crystal's structure or ground state is in some doubt; see the notes after the results.", "structure": {"origin_choice": 2, "cell": {"a": 7.894, "c": 5.575}, "sites": [["Nd", "2a", 0.75, 0.25, 0], ["Nd", "2c", 0.25, 0.25, 0.0538], ["Nd", "4e", 0, 0, 0.5], ["O", "8i", 0.25, 0.5147, 0.2561], ["H", "8i", 0.25, 0.0206, 0.7529]], "relaxed_in": "r²SCAN", "starting_structure": "a calculated one from the Materials Project"}, "values": {"bulk_modulus_GPa": 113, "shear_modulus_GPa": 61.1, "young_modulus_GPa": 155, "poisson_ratio": 0.27, "elastically_stable": true, "elastic_constants_GPa": {"C11": 198, "C12": 76.9, "C13": 71.0, "C33": 185, "C44": 59.5, "C66": 66.1}, "density_g_per_cm3": 6.17, "hydrostatic_bulk_modulus_GPa": 113, "bulk_modulus_bounds_GPa": [113, 113], "shear_modulus_bounds_GPa": [61.1, 61.2], "universal_anisotropy_index": 0.01, "bulk_over_shear_modulus": 1.85, "young_moduli_along_x_y_z_GPa": [156, 156, 149], "linear_compressibilities_along_x_y_z_per_TPa": [2.8, 2.8, 3.26], "longitudinal_sound_speed_km_per_s": 5.62, "transverse_sound_speed_km_per_s": 3.15, "mean_sound_speed_km_per_s": 3.5, "debye_temperature_K": 428, "minimum_lattice_thermal_conductivity_W_per_m_K": 1.1}, "ground_state": {"method": "r²SCAN", "program": "our DFT code", "energy_above_hull_meV_per_atom": 25, "magnetic_order_without_4f_moments": "none"}, "notes_on_the_results": {"notes": ["The remaining notes are on the crystal's structure and ground state.", "The crystal lies 25 meV per atom above another structure of this formula, one from our own calculations in space group P-62m."]}, "run_times": {"this_property": ["Our DFT code, r²SCAN relaxation in a fixed cell for the elastic constants, 4 runs (24 atoms, 54 k-points): from 14 s (3 steps) to 21 s (5 steps) on 16 vCPUs (AMD EPYC), summing to 70 s."]}}